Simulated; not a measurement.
{"formula": "ScCoNiZn", "space_group": "F-43m", "property": "altermagnetism and spin splitting", "method": {"name": "r²SCAN", "program": "dft", "known_error": "Its classing of a given order agreed with a second analysis for all 137 antiferromagnets in our tests, so it is as sure as the calculated order and structure."}, "notes": ["The remaining notes are on the crystal's structure and ground state.", "r²SCAN puts the magnetic metals Cr, Fe and Co too low in energy beside many of their compounds, so one that has been made can seem unstable, most of all where that element is among its competing phases.", "r²SCAN can give a metal moments that are too large, or that the real one lacks, and can choose the wrong order."], "caution": "The crystal's structure or ground state is in some doubt; see the notes after the results.", "values": {"is_altermagnet": false, "largest_spin_moment_within_a_sphere_μB": 1.24}, "structure": {"cell": {"a": 5.986}, "sites": [["Sc", "4a", 0, 0, 0], ["Co", "4c", 0.25, 0.25, 0.25], ["Ni", "4d", 0.75, 0.75, 0.75], ["Zn", "4b", 0.5, 0.5, 0.5]], "relaxed_in": "r²SCAN", "starting_structure": "a calculated one from the Open Quantum Materials Database"}, "ground_state": {"method": "r²SCAN", "program": "dft", "energy_above_hull_meV_per_atom": 82, "magnetic_order": "antiferromagnetic"}, "notes_on_the_results": {"notes": ["In the calculated order, spins are opposed in 2/3 of the Co–Co pairs at 4.23 Å and in none at 5.99 Å. The real crystal's pattern can be another.", "It isn't an altermagnet, since a translation takes one spin's atoms to the other's, which makes the two spins' bands the same at every k-point. None of the orders that were searched is one.", "The remaining notes are on the crystal's structure and ground state.", "In its magnetic order, a distortion strains the crystal by up to 1.8%, which is averaged out in the structure that is given."]}}